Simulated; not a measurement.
{"formula": "NaSi", "space_group": "C2/c", "property": "point defect", "of": {"defect": "C on Si's site", "site": ["Si", "8f", 0.0644, 0.1973, 0.6912]}, "method": {"name": "HSE06 supercell at one k-point, with the atoms held where r²SCAN left them after a search in PBEsol, and corrected for its size", "program": "VASP 6.6.1, with our DFT code for the band gap and the permittivities, and pydefect 0.10.1 for the correction"}, "notes": ["An electron that might trap itself beside it wasn't sought. Only the nearest neighbours are listed, so longer bonds may be left out.", "The remaining notes are on the crystal's structure and ground state.", "The gap in r²SCAN is typically 20 to 30% too narrow, by our tests."], "structure": {"cell": {"a": 12.096, "b": 6.43, "c": 11.062, "beta": 118.26}, "sites": [["Na", "8f", 0.1348, 0.0907, 0.4563], ["Na", "8f", 0.1455, 0.3358, 0.1439], ["Si", "8f", 0.0644, 0.1973, 0.6912], ["Si", "8f", 0.0951, 0.4557, 0.8583]], "relaxed_in": "r²SCAN", "starting_structure": "a measured one from the Crystallography Open Database"}, "values": {"host_band_gap_eV": 1.68, "stable_charges": [0], "transition_levels": []}, "ground_state": {"method": "r²SCAN", "program": "our DFT code", "energy_above_hull_meV_per_atom": 0, "magnetic_order": "none"}, "notes_on_the_results": {"notes": ["Charges from +2 to −2 were calculated, in a supercell of 48 atoms whose images lie 11.1 Å apart. There, at one mean-value k-point, away from Γ, VASP relaxed 18 defect structures with PBEsol, and then, with r²SCAN, the best at each charge that the defect held. A relaxation stops, often at its first step in the second functional, once it is predicted to gain under 4 meV more in the first or 8 meV in the second, and that gain is counted. One that runs out of steps may have up to 50 meV left. The size correction (after Kumagai and Oba) uses a static permittivity of 12.3 to 16.2 by axis. Of two sites it is on the one that is lowest at a charge of 0, by 0.06 eV in PBEsol. Its other charges were started only there, and on another site its levels may differ.", "VASP then ran HSE06 on four of the defect's structures and on the perfect cell, with the atoms held. Those are the states that were stable in r²SCAN or might become so, and the hybrid hasn't tested any other charge. The valence-band top is the perfect cell's highest level, moved by r²SCAN's step from its k-point to the true top, and the gap of 1.7 eV is HSE06's by our DFT code.", "The defect is neutral at every Fermi level, with no level found in the gap. No positive state was found to be stable in the gap (though the crossing (+1/0) lies only 0.10 eV inside the valence band). No negative state was found to be stable in the gap (though the crossing (0/−1) lies only 0.12 eV inside the conduction band).", "Counting from the valence-band top, the study from r²SCAN's energies, in the same gap, has no level in the gap.", "At a charge of 0, it has 3 Si at 1.97 to 2.00 Å and 1 Na at 2.48 Å, where Si had 3 Si at 2.38 to 2.46 Å and 1 Na at 2.86 Å, and lies 0.6 Å off the site, and one Na atom has moved 1.2 Å towards the defect's site."], "on_the_method": {"known_error": "This sort of defect wasn't checked systematically, but donors' levels deeper than 0.1 eV were 0.3 eV from measured ones on average, and anion vacancies' 0.5 eV."}}, "run_times": {"this_property": ["Our DFT code, r²SCAN single point (16 atoms, 24 k-points): 5 s on 4 vCPUs (AMD EPYC).", "Our DFT code, HSE06 single point with band energies (16 atoms, 60 k-points, bands at 4 k-points): 2.6 min on 32 vCPUs (Intel Xeon).", "Our DFT code, r²SCAN single point with band energies (16 atoms, 60 k-points, bands at 4 k-points): 8 s on 4 vCPUs (AMD EPYC 9R45).", "Our DFT code, r²SCAN DFPT Γ-point phonons, permittivity and Born charges with their ground state (16 atoms, 48 k-points, further k-points of its own for the field's response): 78 s on 16 vCPUs (AMD EPYC).", "pydefect, finite-size charge corrections, 29 runs: 2 to 4 s each on 4 vCPUs, summing to 82 s.", "Its runs, timed or not, include those on the perfect crystal, and the semilocal search for the defect's structures."]}}